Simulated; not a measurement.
{"title": "Selective deposition: the packing of a layer of Si(nBu)(OH)₃ [butyltrihydroxysilane] on methylated amorphous SiO₂ (a model of SiOCH), with 2.8 Si–CH₃ and 1.4 OH per nm²", "series": [{"series": "Selective deposition: a layer of Si(nBu)(OH)₃ [butyltrihydroxysilane] on each surface", "what_changes": "the surface"}, {"series": "Selective deposition: a layer of each inhibitor on methylated amorphous SiO₂ (a model of SiOCH), with 2.8 Si–CH₃ and 1.4 OH per nm²", "what_changes": "the inhibitor"}], "layer": "a layer of SiC₄H₁₁O₃ and H from Si(nBu)(OH)₃, held by O–Si bonds, in which each molecule has opened one of the face's own bonds", "equation": "Si(nBu)(OH)₃ → SiC₄H₁₁O₃* + H*", "notation": "A star marks what is bound to the surface. The bonds to the face that are named or listed are only those of each molecule's largest fragment.", "method": {"slab": "The slab was cut from a glass that the learned potential PET-MAD-S 1.6 quenched from the melt, and that r²SCAN+rVV10 relaxed to zero stress. Its lower part is held, and the cut bonds there are capped with H or OH. That potential chose which silanols to condense, and CH₃ then took the place of four of the six OH that were left. One OH lies in the open, and the other is sheltered, on a Si that also bears a CH₃. r²SCAN+rVV10 relaxed that, and found none of a learned potential's annealed forms lower. For this record DFT relaxed all but the 34 held atoms of the slab's 109 (Si₂₉C₄H₂₀O₅₆), in a periodic cell of 12.05 by 12.04 Å at 91° (1.45 nm²) that is 32.5 Å high.", "dft": "Plane-wave PAW DFT, with a cutoff of 540 eV (around which the plane waves fade out), the Γ point alone, Gaussian smearing of 0.01 eV and a dipole correction. Each gas is one molecule in a box, at the same cutoff. Structures were converged on r²SCAN+rVV10's own forces, nearly always to 0.04 eV/Å, and to 0.1 unless a doubt says otherwise, by our optimiser, in which a learned potential only chooses the next point. Each energy is then a single point with a search for lower electronic states, magnetic ones included. The values in HSE06-D3(BJ), optB88-vdW, rev-vdW-DF2 and ωB97M-V are such single points on r²SCAN+rVV10's structures, and not those methods' own minima or saddles.", "form": "Its form is the product of a first reaction on the clean face: scission of its O–H bond. Our rule on r²SCAN+rVV10's rates picked it as the likeliest to last, of the forms that were calculated. Each molecule adds across a bond of the face's, which opens. The first takes the best of those, which may be a strained one.", "search": "Molecules were added one at a time, from 329 starts in all, which the potential PET-MAD (PET-MAD-S 1.6, learned from r²SCAN without spin), with D3(BJ) added, relaxed and ranked. In that search each took the lowest site that was left, and the earlier ones kept theirs, though DFT may have preferred other sites at each coverage. The best were also annealed from 450 K with a second learned potential. At each listed coverage DFT took a few steps from the best few of each search, and relaxed the lowest. A lower packing may exist."}, "known_errors": ["This method's transition states missed our check against measurements: r²SCAN+rVV10 put 18 of 19, mostly of small molecules on silicon and metals, lower against the gas than experiments do, and was off by 0.38 eV on average (76% of their mean size, or 3.7 decades in a rate at 250 °C), and rev-vdW-DF2 by 0.30 eV (59%). A second check judged r²SCAN+rVV10's mean errors by pass marks that we fixed beforehand. Its measurements are mostly of small molecules, and its desorptions mostly of weakly bound ones, near 200 K. The 55 free-energy barriers to desorption from metals were 22% off, mostly too high, which passes, but is no better than guessing one value for all (rev-vdW-DF2 was 30% off, mostly too low, and misses). Without Au and Ag r²SCAN+rVV10's error is 32%, which would miss. The 31 on bare oxides and graphite were 18% off, which passes (rev-vdW-DF2 was 29% off, and misses). The 20 prefactors of desorption were 1.5 decades off, mostly too high, which only just passes, but is no better than guessing one value for all. The 16 free-energy barriers to a first reaction on metals were 26% off, mostly too low, which misses (rev-vdW-DF2 was 26% off, mostly too low, and misses). The 14 free-energy barriers to a layer's decomposition on metals were 51% off, mostly too high, which misses, and is no better than guessing one value for all (rev-vdW-DF2 was 50% off, and misses). The worst was four times too high, in a perfect layer that left its fragments no free site, and 3 more layers gave no value. The 10 chances that a precursor reacts at a collision were 4.2 decades off, too high in 8, which misses, and is no better than guessing one value for all (rev-vdW-DF2 was 4.0 decades off, too high in 8, and misses). About half of those references are our estimates from the dose that saturates a face, whereas the calculation is for its best site. The 12 chances that H₂ or CH₄ reacts at a collision with a metal were 1.6 decades off, too high in 12, which passes (rev-vdW-DF2 was 1.0 decades off, too high in 10, and passes). The 43 full layers' densities were 27% off, which misses. On metals the outcome was right for 42 of 43 molecules that react on heating, and 18 of 27 that leave whole, which misses. Another 5 of its slowest cases hadn't ended. No rate was checked for a precursor of Mo, Ru or Hf, on a native oxide, or for any precursor on a layer.", "Of 30 random early layers that were searched again, twice as hard and from another seed, 28 (nine on conductors) were compared in r²SCAN+rVV10, as the other two had since been given another form. The full layer's count changed in 10 (36%), by one molecule in seven and by two in three, so its density is rough. At the same coverage the mean energy of adding moved by 0.05 eV on average (4% of its mean size), either way. The first molecule's moved by over 0.1 eV in five, and by 0.69 eV (32%) at most.", "This is one patch of 1.5 nm² of one glass, whose sites differ from each other and from other patches'. It has strained small rings, and hollows about 5 Å deep. Its methyls are all on top, where a real low-k film also has them inside, and often pores.", "Every molecule takes one form, that of the first on the clean face, and counts only if it lies about as close to the face as that. Later reactions, such as further bonds to the face or cross-links, are left out, as are the barriers to adding each molecule. The cell holds a whole number of molecules, so the density comes in steps of 0.69 per nm². A real layer has disorder and gaps that so small a cell can't show.", "Energies are electronic ones, extrapolated to no smearing, with no zero-point, thermal or entropy terms and no spin–orbit coupling. They hold for this slab and coverage, and the slab's size wasn't varied for this case.", "These are calculated steps on ideal slabs, and no forecast of whether or where a film grows, even where the methods agree. A rule that we built on such steps called 22 of 50 published cases of selective deposition rightly (44%), where always saying “no selectivity” gets 25.", "The SiOCH slab may not be in its lowest form. "], "coverages": {"about": "An energy of adding is the equation's, for each molecule that was added since the row before, and is negative where that is favourable. Heights are those of each molecule's top atom above the clean face's four highest heavy atoms. The hidden share and the widest opening (a circle's diameter) are of the molecules' van der Waals spheres, seen from straight above. The spacing is the mean distance to the nearest molecule's foot. Charges are Bader's, for each molecule's largest fragment. All but the energies are r²SCAN+rVV10's.", "in_order": [{"molecules": 0, "per_nm2": 0.0, "protons_on_the_face": {"O–H": 2}, "dipole_e_Å": -0.13, "levels_from_the_vacuum_eV": {"highest_filled": -7.73, "lowest_empty": -1.43}}, {"molecules": 1, "per_nm2": 0.7, "energy_of_adding_eV": {"r²SCAN+rVV10": -1.63, "rev-vdW-DF2": -1.54, "optB88-vdW": -1.84, "HSE06-D3(BJ)": -1.67, "ωB97M-V": -1.65}, "bonds_to_the_face": {"O–Si": {"for_each_molecule": 1.0, "mean_Å": 1.62}}, "hydrogen_bonds": {"the face's O–H to its O": {"for_each_molecule": 1.0, "mean_Å": 1.85}, "its O–H to the face's O": {"for_each_molecule": 2.0, "mean_Å": 2.01}}, "heights_Å": [3.0], "spacing_Å": 12.0, "hidden_share": 0.28, "widest_opening_Å": 8.0, "charge_e": -0.83, "protons_on_the_face": {"O–H": 2}, "dipole_e_Å": 0.03, "levels_from_the_vacuum_eV": {"highest_filled": -7.23, "lowest_empty": -1.3}}, {"molecules": 2, "per_nm2": 1.4, "bonds_to_the_face": {"O–Si": {"for_each_molecule": 1.0, "mean_Å": 1.62}}, "hydrogen_bonds": {"the face's O–H to its O": {"for_each_molecule": 1.0, "mean_Å": 1.87}, "its O–H to the face's O": {"for_each_molecule": 1.0, "mean_Å": 2.09}}, "heights_Å": [3.9, 5.2], "spacing_Å": 5.5, "hidden_share": 0.51, "widest_opening_Å": 5.3, "charge_e": -0.83, "protons_on_the_face": {"O–H": 4}, "dipole_e_Å": 0.27, "levels_from_the_vacuum_eV": {"highest_filled": -6.99, "lowest_empty": -1.01}}, {"molecules": 3, "per_nm2": 2.1, "bonds_to_the_face": {"O–Si": {"for_each_molecule": 1.0, "mean_Å": 1.61}}, "hydrogen_bonds": {"the face's O–H to its O": {"for_each_molecule": 0.3, "mean_Å": 1.81}, "its O–H to the face's O": {"for_each_molecule": 0.7, "mean_Å": 1.83}}, "heights_Å": [4.6, 4.9, 5.1], "spacing_Å": 3.8, "hidden_share": 0.76, "widest_opening_Å": 2.6, "charge_e": -0.85, "protons_on_the_face": {"O–H": 5}, "dipole_e_Å": -0.27, "levels_from_the_vacuum_eV": {"highest_filled": -7.12, "lowest_empty": -1.59}}, {"molecules": 4, "per_nm2": 2.8, "is": "the full layer", "bonds_to_the_face": {"O–Si": {"for_each_molecule": 1.0, "mean_Å": 1.61}}, "hydrogen_bonds": {"its O–H to the face's O": {"for_each_molecule": 0.8, "mean_Å": 1.91}, "the face's O–H to its O": {"for_each_molecule": 0.2, "mean_Å": 1.91}}, "heights_Å": [3.0, 4.3, 5.3, 6.9], "spacing_Å": 3.8, "hidden_share": 0.91, "widest_opening_Å": 1.7, "charge_e": -0.84, "protons_on_the_face": {"O–H": 6}, "dipole_e_Å": -0.39, "levels_from_the_vacuum_eV": {"highest_filled": -7.03, "lowest_empty": -1.71}}]}, "full_layer": {"criterion": "By our own criterion the layer is full once further molecules would each gain over 0.5 eV less than the first, on average. That is the least limit that we use.", "molecules": 4, "per_nm2": 2.8, "beyond": "The search saw no open site left of the sort that this form needs.", "count_by_each_method_among_the_listed_coverages": {"r²SCAN+rVV10": 4, "rev-vdW-DF2": 4, "optB88-vdW": 4, "HSE06-D3(BJ)": 4, "ωB97M-V": 4}}, "values": [{"quantity": "the energy of adding the first molecule", "eV": {"r²SCAN+rVV10": -1.63, "rev-vdW-DF2": -1.54, "optB88-vdW": -1.84, "HSE06-D3(BJ)": -1.67, "ωB97M-V": -1.65}, "agreement": "The slab's 5 methods with dispersion agree on the sign, and span 0.30 eV, or 18% of r²SCAN+rVV10's value."}, {"quantity": "the mean energy of adding a molecule, up to the full layer", "eV": {"r²SCAN+rVV10": -1.66, "rev-vdW-DF2": -1.55, "optB88-vdW": -1.84, "HSE06-D3(BJ)": -1.7, "ωB97M-V": -1.65}, "agreement": "The slab's 5 methods with dispersion agree on the sign, and span 0.29 eV, or 17% of r²SCAN+rVV10's value."}], "structure": {"about": "The full layer as r²SCAN+rVV10 relaxed it, in Å, without the hydrogens on carbon. The vacuum lies along +z.", "cell_in_the_plane": [[12.05, 0.0], [-0.18, 12.04]], "molecules": ["Si 12.15 0.51 16.93; C 8.24 -2.15 19.44; C 9.38 -1.16 19.63; C 10.04 -0.79 18.31; C 11.27 0.11 18.50; O 12.51 -0.83 16.04; H 12.87 -1.63 16.44; O 13.46 1.40 17.30; H 13.84 2.02 16.65; O 11.21 1.31 15.88; H 10.88 10.85 14.84", "Si 1.51 4.84 17.36; C 4.65 9.12 17.40; C 4.37 7.82 18.13; C 3.50 6.88 17.30; C 2.94 5.71 18.12; O 0.80 3.86 18.48; H 0.94 2.91 18.34; O 1.92 3.91 16.06; H 1.18 3.85 15.43; O 0.39 5.92 16.88; H 10.90 6.79 12.42", "Si 9.32 5.07 19.46; C 5.11 7.48 21.94; C 6.58 7.09 22.03; C 7.08 6.37 20.78; C 8.58 6.09 20.83; O 9.06 3.48 19.61; H 8.51 3.01 18.95; O 10.91 5.40 19.49; H 11.53 4.70 19.21; O 8.65 5.54 18.00; H 7.62 5.07 13.06", "Si 6.16 3.01 17.31; C 4.16 -0.83 20.48; C 3.83 0.14 19.35; C 5.03 1.00 18.95; C 4.74 1.90 17.75; O 7.58 2.25 17.61; H 8.22 2.31 16.87; O 6.04 4.36 18.21; H 6.81 4.94 18.19; O 6.18 3.45 15.73; H 8.96 3.79 15.50"], "atoms_of_the_face_that_they_are_bonded_to": "O 8.08 5.93 13.06; O 10.46 10.65 13.99; O 11.41 6.06 12.78; Si 10.58 2.41 14.92; Si 8.96 6.49 16.72; Si 5.70 3.00 14.26; O 9.11 2.82 15.47; Si 11.87 7.43 17.09"}, "run_times": ["search for a layer's packing with the learned potential PET-MAD and D3(BJ), 5 runs (129 to 209 atoms): 3 to 1,112 s each on 32 vCPUs (AMD EPYC).", "r²SCAN+rVV10 relaxation, with the learned potential PET-MAD choosing the steps, 3 runs (109 to 169 atoms): 19 to 600 s each on 16 vCPUs (AMD EPYC, Intel Xeon).", "r²SCAN+rVV10 single point, with a search for lower electronic states, 7 runs (109 to 189 atoms): 48 to 231 s each on 16 vCPUs (AMD EPYC, Intel Xeon).", "anneals by molecular dynamics, and relaxations with a learned potential, and not DFT, 4 runs (129 to 189 atoms): 145 to 243 s each on one shared H100.", "r²SCAN+rVV10 start of a relaxation, with the learned potential PET-MAD choosing the steps, 20 runs (129 to 189 atoms): 40 to 385 s each on 16 vCPUs (AMD EPYC, Intel Xeon).", "r²SCAN+rVV10 relaxation of a molecule in the DFT code, with the learned potential PET-MAD choosing the steps (20 atoms): 125 s on 8 vCPUs (Intel Xeon).", "r²SCAN+rVV10 single point of a molecule in the DFT code, with a search for lower electronic states (20 atoms): 53 s on 8 vCPUs (AMD EPYC).", "search for a layer's weakest molecule with the learned potential PET-MAD and D3(BJ) (189 atoms): 151 s on 16 vCPUs (Intel Xeon).", "rev-vdW-DF2 single point, with a search for lower electronic states, 6 runs (109 to 189 atoms): 46 to 183 s each on 16 vCPUs (AMD EPYC, Intel Xeon).", "optB88-vdW single point, with a search for lower electronic states, 6 runs (109 to 189 atoms): 43 to 77 s each on 16 vCPUs (AMD EPYC, Intel Xeon).", "HSE06-D3(BJ) single point, with a search for lower electronic states (109 atoms): 18 s on one H200.", "ωB97M-V single point, with a search for lower electronic states (109 atoms): 25 s on one H200.", "HSE06-D3(BJ) single point, with a search for lower electronic states, 5 runs (129 to 189 atoms): 278 to 1,137 s each on 16 vCPUs (AMD EPYC, Intel Xeon).", "ωB97M-V single point, with a search for lower electronic states, 5 runs (129 to 189 atoms): 467 to 1,948 s each on 16 vCPUs (AMD EPYC, Intel Xeon).", "rev-vdW-DF2 single point of a molecule in the DFT code, with a search for lower electronic states (20 atoms): 62 s on 8 vCPUs (Intel Xeon).", "optB88-vdW single point of a molecule in the DFT code, with a search for lower electronic states (20 atoms): 60 s on 8 vCPUs (Intel Xeon).", "HSE06-D3(BJ) single point of a molecule in the DFT code, with a search for lower electronic states (20 atoms): 31 s on 16 vCPUs (AMD EPYC).", "ωB97M-V single point of a molecule in the DFT code, with a search for lower electronic states (20 atoms): 107 s on 16 vCPUs (Intel Xeon)."]}